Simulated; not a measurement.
{"series": "A free film of monoclinic (P2₁/c) HfO2 with (010) faces, 6 layers of cations thick, at its crystal's own lattice, bare", "what_changes": "the cell, in which a larger one allows more reconstructions", "about": "These values are gathered from the members' own records, and the series may have further members that aren't given here. A pair of members is compared in the methods that have both. The methods disagree on it if two put it in opposite orders, each by more than any stated margin, and it's otherwise too close to tell if one is within that margin. Signs are counted likewise. A percentage is null where the mean size is within the margin. Agreement between methods doesn't show that they're right.", "quantities": [{"quantity": "the mean surface energy of its two faces, in J/m²", "methods_and_checks": ["Single points, in VASP unless another code is named, on r²SCAN+rVV10 structures that the learned potential PET-MAD searched, at 0 K with static nuclei. One-shot HSE06 is HSE06's energy and levels on r²SCAN+rVV10's orbitals, without self-consistency. r²SCAN+rVV10's bare surface energies, as means over Wulff shapes, against 17 measured on oxides, nearly all by calorimetry on powders: 28% off on average (our mark is 25%), and 7 are too large in size; the changes between them are 79% off (mark 50%), and 37 of 49 go the right way. This missed our marks. The measurements disagree too: monoclinic ZrO2 has 3.45 J/m² by its heat of solution (Radha et al., 2009), and 1.93 by that of adsorbing water (Drazin and Castro, 2015). r²SCAN+rVV10's shifts of the outer atoms, against 18 from diffraction on TiO2, Al2O3, MgO and ZnO: 64% off on average (our mark is 40%), and 12 are too large in size; 16 of 18 have the right sign. This missed our marks. A search with twice the effort, from another seed, found a lower form, by over 0.02 J/m², in 0 of 40 bare films that keep their phase. The largest gain was 0.00 J/m², or 0% of their mean surface energy. The records give the forms so found, but a film with no such start may have missed as much."], "members": [{"member": "1×1", "r²SCAN+rVV10": 1.796, "r²SCAN": 1.563, "PBEsol": 1.478, "LDA": 1.733, "one-shot HSE06": 1.433, "HSE06": 1.431}, {"member": "1×2", "r²SCAN+rVV10": 1.796, "r²SCAN": 1.563, "PBEsol": 1.478, "LDA": 1.733, "one-shot HSE06": 1.432, "HSE06": 1.431}, {"member": "2×1", "r²SCAN+rVV10": 1.795, "r²SCAN": 1.563, "PBEsol": 1.478, "LDA": 1.732, "one-shot HSE06": 1.428, "HSE06": 1.426}], "agreement": {"margin": 0.02, "all methods": {"on_each_member's_sign": {"agree": 3, "disagree": 0}, "on_each_pair's_order": {"agree": 0, "disagree": 0, "too_close_to_tell": 3}}, "r²SCAN against r²SCAN+rVV10": {"on_each_member's_sign": {"agree": 3, "disagree": 0}, "on_each_pair's_order": {"agree": 0, "disagree": 0, "too_close_to_tell": 3}, "mean_difference": -0.233, "mean_absolute_difference_as_percent_of_the_mean_size": 13.0, "mean_absolute_difference_in_changes_between_members_as_percent_of_their_mean_size": null}, "PBEsol against r²SCAN+rVV10": {"on_each_member's_sign": {"agree": 3, "disagree": 0}, "on_each_pair's_order": {"agree": 0, "disagree": 0, "too_close_to_tell": 3}, "mean_difference": -0.318, "mean_absolute_difference_as_percent_of_the_mean_size": 17.7, "mean_absolute_difference_in_changes_between_members_as_percent_of_their_mean_size": null}, "LDA against r²SCAN+rVV10": {"on_each_member's_sign": {"agree": 3, "disagree": 0}, "on_each_pair's_order": {"agree": 0, "disagree": 0, "too_close_to_tell": 3}, "mean_difference": -0.063, "mean_absolute_difference_as_percent_of_the_mean_size": 3.5, "mean_absolute_difference_in_changes_between_members_as_percent_of_their_mean_size": null}, "one-shot HSE06 against r²SCAN+rVV10": {"on_each_member's_sign": {"agree": 3, "disagree": 0}, "on_each_pair's_order": {"agree": 0, "disagree": 0, "too_close_to_tell": 3}, "mean_difference": -0.365, "mean_absolute_difference_as_percent_of_the_mean_size": 20.3, "mean_absolute_difference_in_changes_between_members_as_percent_of_their_mean_size": null}, "HSE06 against r²SCAN+rVV10": {"on_each_member's_sign": {"agree": 3, "disagree": 0}, "on_each_pair's_order": {"agree": 0, "disagree": 0, "too_close_to_tell": 3}, "mean_difference": -0.366, "mean_absolute_difference_as_percent_of_the_mean_size": 20.4, "mean_absolute_difference_in_changes_between_members_as_percent_of_their_mean_size": null}}}, {"quantity": "the film's energy over the compound's usual crystal, in meV per cation", "methods_and_checks": ["Single points, in VASP unless another code is named, on r²SCAN+rVV10 structures that the learned potential PET-MAD searched, at 0 K with static nuclei. One-shot HSE06 is HSE06's energy and levels on r²SCAN+rVV10's orbitals, without self-consistency. r²SCAN+rVV10's bare surface energies, as means over Wulff shapes, against 17 measured on oxides, nearly all by calorimetry on powders: 28% off on average (our mark is 25%), and 7 are too large in size; the changes between them are 79% off (mark 50%), and 37 of 49 go the right way. This missed our marks. The measurements disagree too: monoclinic ZrO2 has 3.45 J/m² by its heat of solution (Radha et al., 2009), and 1.93 by that of adsorbing water (Drazin and Castro, 2015). r²SCAN+rVV10's shifts of the outer atoms, against 18 from diffraction on TiO2, Al2O3, MgO and ZnO: 64% off on average (our mark is 40%), and 12 are too large in size; 16 of 18 have the right sign. This missed our marks. A search with twice the effort, from another seed, found a lower form, by over 0.02 J/m², in 0 of 40 bare films that keep their phase. The largest gain was 0.00 J/m², or 0% of their mean surface energy. The records give the forms so found, but a film with no such start may have missed as much."], "members": [{"member": "1×1", "r²SCAN+rVV10": 492.2, "r²SCAN": 428.5, "PBEsol": 405.1, "LDA": 475.0, "one-shot HSE06": 392.7, "HSE06": 392.3}, {"member": "1×2", "r²SCAN+rVV10": 492.2, "r²SCAN": 428.5, "PBEsol": 405.1, "LDA": 475.0, "one-shot HSE06": 392.6, "HSE06": 392.2}, {"member": "2×1", "r²SCAN+rVV10": 492.0, "r²SCAN": 428.4, "PBEsol": 405.1, "LDA": 474.9, "one-shot HSE06": 391.3, "HSE06": 390.9}], "agreement": {"margin": 3.0, "all methods": {"on_each_member's_sign": {"agree": 3, "disagree": 0}, "on_each_pair's_order": {"agree": 0, "disagree": 0, "too_close_to_tell": 3}}, "r²SCAN against r²SCAN+rVV10": {"on_each_member's_sign": {"agree": 3, "disagree": 0}, "on_each_pair's_order": {"agree": 0, "disagree": 0, "too_close_to_tell": 3}, "mean_difference": -63.7, "mean_absolute_difference_as_percent_of_the_mean_size": 12.9, "mean_absolute_difference_in_changes_between_members_as_percent_of_their_mean_size": null}, "PBEsol against r²SCAN+rVV10": {"on_each_member's_sign": {"agree": 3, "disagree": 0}, "on_each_pair's_order": {"agree": 0, "disagree": 0, "too_close_to_tell": 3}, "mean_difference": -87.0, "mean_absolute_difference_as_percent_of_the_mean_size": 17.7, "mean_absolute_difference_in_changes_between_members_as_percent_of_their_mean_size": null}, "LDA against r²SCAN+rVV10": {"on_each_member's_sign": {"agree": 3, "disagree": 0}, "on_each_pair's_order": {"agree": 0, "disagree": 0, "too_close_to_tell": 3}, "mean_difference": -17.2, "mean_absolute_difference_as_percent_of_the_mean_size": 3.5, "mean_absolute_difference_in_changes_between_members_as_percent_of_their_mean_size": null}, "one-shot HSE06 against r²SCAN+rVV10": {"on_each_member's_sign": {"agree": 3, "disagree": 0}, "on_each_pair's_order": {"agree": 0, "disagree": 0, "too_close_to_tell": 3}, "mean_difference": -99.9, "mean_absolute_difference_as_percent_of_the_mean_size": 20.3, "mean_absolute_difference_in_changes_between_members_as_percent_of_their_mean_size": null}, "HSE06 against r²SCAN+rVV10": {"on_each_member's_sign": {"agree": 3, "disagree": 0}, "on_each_pair's_order": {"agree": 0, "disagree": 0, "too_close_to_tell": 3}, "mean_difference": -100.0, "mean_absolute_difference_as_percent_of_the_mean_size": 20.4, "mean_absolute_difference_in_changes_between_members_as_percent_of_their_mean_size": null}}}, {"quantity": "the film's gap, in eV", "methods_and_checks": ["Single points, in VASP unless another code is named, on r²SCAN+rVV10 structures that the learned potential PET-MAD searched, at 0 K with static nuclei. One-shot HSE06 is HSE06's energy and levels on r²SCAN+rVV10's orbitals, without self-consistency. The crystals' ionisation energies in HSE06, one-shot or self-consistent, against 9 from photoemission on oxides and GaN: 7% off on average (our mark is 10%), and 3 are too large in size; the changes between them are 71% off (mark 50%), and 24 of 27 go the right way. This missed our marks. A search with twice the effort, from another seed, found a lower form, by over 0.02 J/m², in 0 of 40 bare films that keep their phase. The largest gain was 0.00 J/m², or 0% of their mean surface energy. The records give the forms so found, but a film with no such start may have missed as much. One-shot gaps are wider than self-consistent ones by 10% in TiO2, 32% in CeO2, and within 5% of them in our other compounds that had both."], "members": [{"member": "1×1", "r²SCAN+rVV10": 4.39, "one-shot HSE06": 5.64, "HSE06": 5.54}, {"member": "1×2", "r²SCAN+rVV10": 4.39, "one-shot HSE06": 5.64, "HSE06": 5.54}, {"member": "2×1", "r²SCAN+rVV10": 4.39, "one-shot HSE06": 5.64, "HSE06": 5.54}], "agreement": {"margin": 0.05, "all methods": {"on_each_member's_sign": {"agree": 3, "disagree": 0}, "on_each_pair's_order": {"agree": 0, "disagree": 0, "too_close_to_tell": 3}}, "one-shot HSE06 against r²SCAN+rVV10": {"on_each_member's_sign": {"agree": 3, "disagree": 0}, "on_each_pair's_order": {"agree": 0, "disagree": 0, "too_close_to_tell": 3}, "mean_difference": 1.25, "mean_absolute_difference_as_percent_of_the_mean_size": 28.5, "mean_absolute_difference_in_changes_between_members_as_percent_of_their_mean_size": null}, "HSE06 against r²SCAN+rVV10": {"on_each_member's_sign": {"agree": 3, "disagree": 0}, "on_each_pair's_order": {"agree": 0, "disagree": 0, "too_close_to_tell": 3}, "mean_difference": 1.15, "mean_absolute_difference_as_percent_of_the_mean_size": 26.2, "mean_absolute_difference_in_changes_between_members_as_percent_of_their_mean_size": null}}}, {"quantity": "the crystal's ionisation energy through the film's faces, as their mean, in eV", "methods_and_checks": ["Single points, in VASP unless another code is named, on r²SCAN+rVV10 structures that the learned potential PET-MAD searched, at 0 K with static nuclei. One-shot HSE06 is HSE06's energy and levels on r²SCAN+rVV10's orbitals, without self-consistency. The crystals' ionisation energies in HSE06, one-shot or self-consistent, against 9 from photoemission on oxides and GaN: 7% off on average (our mark is 10%), and 3 are too large in size; the changes between them are 71% off (mark 50%), and 24 of 27 go the right way. This missed our marks. A search with twice the effort, from another seed, found a lower form, by over 0.02 J/m², in 0 of 40 bare films that keep their phase. The largest gain was 0.00 J/m², or 0% of their mean surface energy. The records give the forms so found, but a film with no such start may have missed as much. One-shot gaps are wider than self-consistent ones by 10% in TiO2, 32% in CeO2, and within 5% of them in our other compounds that had both."], "members": [{"member": "1×1", "r²SCAN+rVV10": 8.27, "one-shot HSE06": 9.0, "HSE06": 9.02}, {"member": "1×2", "r²SCAN+rVV10": 8.27, "one-shot HSE06": 9.0, "HSE06": 9.02}, {"member": "2×1", "r²SCAN+rVV10": 8.27, "one-shot HSE06": 9.0, "HSE06": 9.02}], "agreement": {"margin": 0.05, "all methods": {"on_each_member's_sign": {"agree": 3, "disagree": 0}, "on_each_pair's_order": {"agree": 0, "disagree": 0, "too_close_to_tell": 3}}, "one-shot HSE06 against r²SCAN+rVV10": {"on_each_member's_sign": {"agree": 3, "disagree": 0}, "on_each_pair's_order": {"agree": 0, "disagree": 0, "too_close_to_tell": 3}, "mean_difference": 0.73, "mean_absolute_difference_as_percent_of_the_mean_size": 8.8, "mean_absolute_difference_in_changes_between_members_as_percent_of_their_mean_size": null}, "HSE06 against r²SCAN+rVV10": {"on_each_member's_sign": {"agree": 3, "disagree": 0}, "on_each_pair's_order": {"agree": 0, "disagree": 0, "too_close_to_tell": 3}, "mean_difference": 0.75, "mean_absolute_difference_as_percent_of_the_mean_size": 9.1, "mean_absolute_difference_in_changes_between_members_as_percent_of_their_mean_size": null}}}, {"quantity": "the mean surface stress, in N/m", "methods_and_checks": ["Single points, in VASP unless another code is named, on r²SCAN+rVV10 structures that the learned potential PET-MAD searched, at 0 K with static nuclei. One-shot HSE06 is HSE06's energy and levels on r²SCAN+rVV10's orbitals, without self-consistency. It hasn't been checked against measurements. A search with twice the effort, from another seed, found a lower form, by over 0.02 J/m², in 0 of 40 bare films that keep their phase. The largest gain was 0.00 J/m², or 0% of their mean surface energy. The records give the forms so found, but a film with no such start may have missed as much."], "members": [{"member": "1×1", "r²SCAN+rVV10": 3.08}, {"member": "1×2", "r²SCAN+rVV10": 3.07}, {"member": "2×1", "r²SCAN+rVV10": 3.06}]}]}